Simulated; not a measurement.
{"formula": "Fe5Rh4Pt", "space_group": "P4/mmm", "property": "magnetic ground state among collinear orders", "method": {"name": "r²SCAN", "program": "dft", "known_error": "On metals of V to Ni other than oxides and halides in our tests, it told rightly whether a magnet has a net moment or is an antiferromagnet in 82 of 96, made strong magnets' net moments 14% too large on average, and gave moments to 13 of 22 that have no magnetic order. Its competing phases and elements may have used any of our builds. Put on one zero, their energies agreed within 0.13 meV per atom in nine of ten, but about one magnetic run in fifty ended in another state."}, "notes": ["The moments are spins alone, and a site's is that within a sphere whose radius is about 0.4 of its atom's shortest bond.", "A label such as Fe1 counts that element's sites, in the structure's order.", "The values with spin–orbit coupling rest on a further run, with no atom moved and the spins started along c. All the others leave it out.", "r²SCAN puts the magnetic metals Cr, Fe and Co too low in energy beside many of their compounds, so one that has been made can seem unstable, most of all where that element is among its competing phases.", "Plain r²SCAN's moments in the antiferromagnetic metals that we tested were about right where the measured ones are large, but 1 to 2 μB too high where those are about 2 μB or less. Plain r²SCAN also gives moments, small or large, to many metals that have no magnetic order.", "The magnetic orders were compared without spin–orbit coupling, which is strong on Rh, and can change which is lowest."], "caution": "Some of these results are doubtful; see the notes after them.", "structure": {"cell": {"a": 2.977, "c": 15.269}, "sites": [["Fe", "1a", 0, 0, 0], ["Fe", "2g", 0, 0, 0.1974], ["Fe", "2g", 0, 0, 0.3966], ["Rh", "2h", 0.5, 0.5, 0.0986], ["Rh", "2h", 0.5, 0.5, 0.2949], ["Pt", "1d", 0.5, 0.5, 0.5]], "relaxed_in": "r²SCAN", "starting_structure": "a calculated one from the Alexandria database"}, "values": {"magnetic_order": "antiferromagnetic", "kind_of_order_is_decided_in_this_method": true, "net_moment_μB_per_formula_unit": 0.0, "site_moments_μB": {"Fe1": [3.43, -3.43], "Fe2": [3.44, -3.44], "Fe3": [3.37, -3.37], "Rh1": [1.1, -1.1], "Rh2": [1.06, -1.06]}, "with_spin_orbit": {"sizes_of_spin_moments_μB": {"Fe": 3.41, "Rh": 1.08}}, "without_it_on_the_same_k_points": {"sizes_of_spin_moments_μB": {"Fe": 3.41, "Rh": 1.08}}, "list_of_orders": [{"order": "the ground state's order (spins opposed in none of the Fe2–Fe3 pairs at 2.95 Å, none of the Fe1–Fe2 pairs at 2.96 Å, none of the Fe3–Fe3 pairs at 3.02 Å and all at 3.05 Å)", "energy_meV_per_magnetic_atom": -5.5}, {"order": "parallel spins", "energy_meV_per_magnetic_atom": 0}, {"order": "spins opposed in half of the Fe2–Fe3 pairs at 2.95 Å, none of the Fe1–Fe2 pairs at 2.96 Å, none of the Fe3–Fe3 pairs at 3.02 Å and all at 3.05 Å", "energy_meV_per_magnetic_atom": 0.5}, {"order": "spins opposed in all of the Fe2–Fe3 pairs at 2.95 Å, none of the Fe1–Fe2 pairs at 2.96 Å, none of the Fe3–Fe3 pairs at 3.02 Å and all at 3.05 Å", "energy_meV_per_magnetic_atom": 12.2}]}, "ground_state": {"method": "r²SCAN", "program": "dft", "energy_above_hull_meV_per_atom": 31}, "notes_on_the_results": {"notes": ["By their coarse meshes of k-points, the list's energies can be several meV off.", "Spins are parallel out to 3.04 Å, and opposed in all of the Fe3–Fe3 pairs at 3.16 Å and in none of the Fe1–Fe1 pairs at 4.21 Å.", "This is the lowest state found from 39 collinear starts. The list's distances and energies, per Fe, are from rougher runs with fewer k-points, on the structure relaxed from parallel spins. With the two compared states relaxed and with the full k-points, this state lies 11.1 meV per Fe below parallel spins. The list leaves out further states, from +25 up."]}}